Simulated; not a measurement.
{"material": "amorphous Er₀.₆Ga₀.₄O₁.₅ on GaN", "family": "amorphous insulators on GaN and silicon carbide", "design": {"channel": "GaN", "host": "Er", "guest": "Ga", "share": 0.4, "nitrogen": 0}, "what": "one periodic stack of amorphous Er₀.₆Ga₀.₄O₁.₅ and GaN(0001), with two interfaces", "formula": "Er28Ga138H18N120O78", "method": "Quenched from the melt with the learned potential PET-MAD, and partly relaxed in r²SCAN (our DFT code) with the channel's inner planes held. The barriers use this stack's line-up, HSE06 edges for the channel, and dielectric-dependent PBE0 edges for the vibrating glass. The channel is two mirrored halves, whose backs are capped with hydrogen and face each other across a gap.", "check_against_measurements": {"summary": "Barriers for holes were compared with 18 photoemission values from three groups, mostly of simple oxides on GaN. A change of insulator within one group's values was 0.63 eV off, against 1.03 eV for predicting no change, but among the metal oxides alone it was hardly better than predicting no change. Barriers for electrons failed the same check (1.6 eV off, no better than no change), and oxynitrides, the interface's own dipole and the other properties are unchecked.", "properties": {"barrier for holes": {"bar": "missed, with an error in a change of 0.63 eV, where 0.5 was allowed and predicting no change gives 1.03", "least_change_taken_as_resolved": "0.65 eV"}}, "failed": {"barrier for electrons": "an error in a change of 1.63 eV, against a bar of 0.50 and 1.60 for predicting no change"}}, "known_limit": "Against 12 measured cases on GaN and SiC, ten of this method's conduction edges were within about 0.8 eV, as often high as low. MgO's was about 3 eV too low, and that of an oxide of Al and Ti 1.5 eV too high. So a change in the barrier for electrons between insulators was no better than predicting none. Where our DFT code holds a lanthanide's 4f shell in the core, it uses pslibrary's PAW files with an added f projector. That projector was set by agreement with VASP, so a repeat in VASP isn't wholly independent.", "caveats": ["The learned potential treated Er as Y. DFT has Er with its 4f shell in the core, so the edges leave out any 4f levels.", "By our own rule, a cell is partly crystallised if its cations' strongest Bragg peak is over half a perfect crystal's. Glassy ones have 0.15 to 0.4 of it, and some lie between.", "The hybrid's gaps of these glasses can miss those of real films by about 2 eV either way. Silica's is 9.9 eV against a measured 8.9 (Afanas'ev and Stesmans, 2000), and MgO's barriers on GaN are 2.3 eV for holes and 0.1 for electrons, against a measured 1.2 and 2.8 (Supardan and colleagues, 2019)."], "quench_ps": 13.8, "partly_crystallised": false, "strongest_bragg_peak_of_the_cations": 0.241, "barriers_ev": {"electrons": 0.756, "holes": 1.521}, "r2scan_gap_at_one_k_point_ev": 2.365, "largest_force_left_ev_angstrom": 0.079, "structure_from_learned_potential": {"lattice_angstrom": [[9.567, 5.524, 0.0], [-9.567, 5.524, 0.0], [0.0, 0.0, 47.978]], "sites_fractional": [["Ga", 0.9992, 0.4987, 0.5848], ["Ga", 0.1674, 0.834, 0.5832], ["Ga", 0.9975, 0.997, 0.5854], ["Ga", 0.1662, 0.3324, 0.5844], ["Ga", 0.3301, 0.666, 0.5853], ["Ga", 0.3354, 0.1653, 0.5835], ["Ga", 0.5033, 0.5088, 0.5852], ["Ga", 0.6679, 0.836, 0.5855], ["Ga", 0.5035, 0.0009, 0.5866], ["Ga", 0.663, 0.3322, 0.5863], ["Ga", 0.8375, 0.6663, 0.5857], ["Ga", 0.8345, 0.1696, 0.5819], ["N", 0.1649, 0.665, 0.571], ["N", 0.3389, 0.0004, 0.5712], ["N", 0.1658, 0.1644, 0.5717], ["N", 0.3328, 0.5009, 0.5716], ["N", 0.5003, 0.8333, 0.5725], ["N", 0.5003, 0.3385, 0.572], ["N", 0.6717, 0.6717, 0.5723], ["N", 0.8327, 0.9996, 0.5712], ["N", 0.6646, 0.168, 0.5714], ["N", 0.8309, 0.4969, 0.572], ["N", 0.9993, 0.8324, 0.5708], ["N", 0.0028, 0.3352, 0.5706], ["Ga", 0.1664, 0.6661, 0.5306], ["Ga", 0.3346, 1.0, 0.5306], ["Ga", 0.1662, 0.1661, 0.5309], ["Ga", 0.3334, 0.5002, 0.5309], ["Ga", 0.5001, 0.8336, 0.5313], ["Ga", 0.5006, 0.3345, 0.5311], ["Ga", 0.6677, 0.6676, 0.5312], ["Ga", 0.8333, 0.9992, 0.5306], ["Ga", 0.6655, 0.1669, 0.5308], ["Ga", 0.8328, 0.4994, 0.5312], ["Ga", 0.9995, 0.833, 0.5307], ["Ga", 0.001, 0.3343, 0.5303], ["N", 0.0, 0.5, 0.5173], ["N", 0.1667, 0.8333, 0.5173], ["N", 0.0, 0.0, 0.5173], ["N", 0.1667, 0.3333, 0.5173], ["N", 0.3333, 0.6667, 0.5173], ["N", 0.3333, 0.1667, 0.5173], ["N", 0.5, 0.5, 0.5173], ["N", 0.6667, 0.8333, 0.5173], ["N", 0.5, 0.0, 0.5173], ["N", 0.6667, 0.3333, 0.5173], ["N", 0.8333, 0.6667, 0.5173], ["N", 0.8333, 0.1667, 0.5173], ["Ga", 0.0, 0.5, 0.4765], ["Ga", 0.1667, 0.8333, 0.4765], ["Ga", 0.0, 0.0, 0.4765], ["Ga", 0.1667, 0.3333, 0.4765], ["Ga", 0.3333, 0.6667, 0.4765], ["Ga", 0.3333, 0.1667, 0.4765], ["Ga", 0.5, 0.5, 0.4765], ["Ga", 0.6667, 0.8333, 0.4765], ["Ga", 0.5, 0.0, 0.4765], ["Ga", 0.6667, 0.3333, 0.4765], ["Ga", 0.8333, 0.6667, 0.4765], ["Ga", 0.8333, 0.1667, 0.4765], ["N", 0.1667, 0.6667, 0.4632], ["N", 0.3333, 1.0, 0.4632], ["N", 0.1667, 0.1667, 0.4632], ["N", 0.3333, 0.5, 0.4632], ["N", 0.5, 0.8333, 0.4632], ["N", 0.5, 0.3333, 0.4632], ["N", 0.6667, 0.6667, 0.4632], ["N", 0.8333, 1.0, 0.4632], ["N", 0.6667, 0.1667, 0.4632], ["N", 0.8333, 0.5, 0.4632], ["N", 0.0, 0.8333, 0.4632], ["N", 1.0, 0.3333, 0.4632], ["Ga", 0.1667, 0.6667, 0.4224], ["Ga", 0.3333, 1.0, 0.4224], ["Ga", 0.1667, 0.1667, 0.4224], ["Ga", 0.3333, 0.5, 0.4224], ["Ga", 0.5, 0.8333, 0.4224], ["Ga", 0.5, 0.3333, 0.4224], ["Ga", 0.6667, 0.6667, 0.4224], ["Ga", 0.8333, 1.0, 0.4224], ["Ga", 0.6667, 0.1667, 0.4224], ["Ga", 0.8333, 0.5, 0.4224], ["Ga", 0.0, 0.8333, 0.4224], ["Ga", 1.0, 0.3333, 0.4224], ["N", 0.0, 0.5, 0.4091], ["N", 0.1667, 0.8333, 0.4091], ["N", 0.0, 0.0, 0.4091], ["N", 0.1667, 0.3333, 0.4091], ["N", 0.3333, 0.6667, 0.4091], ["N", 0.3333, 0.1667, 0.4091], ["N", 0.5, 0.5, 0.4091], ["N", 0.6667, 0.8333, 0.4091], ["N", 0.5, 0.0, 0.4091], ["N", 0.6667, 0.3333, 0.4091], ["N", 0.8333, 0.6667, 0.4091], ["N", 0.8333, 0.1667, 0.4091], ["Ga", 0.0, 0.5, 0.3683], ["Ga", 0.1667, 0.8333, 0.3683], ["Ga", 0.0, 0.0, 0.3683], ["Ga", 0.1667, 0.3333, 0.3683], ["Ga", 0.3333, 0.6667, 0.3683], ["Ga", 0.3333, 0.1667, 0.3683], ["Ga", 0.5, 0.5, 0.3683], ["Ga", 0.6667, 0.8333, 0.3683], ["Ga", 0.5, 0.0, 0.3683], ["Ga", 0.6667, 0.3333, 0.3683], ["Ga", 0.8333, 0.6667, 0.3683], ["Ga", 0.8333, 0.1667, 0.3683], ["N", 0.1667, 0.6667, 0.3549], ["N", 0.3333, 1.0, 0.3549], ["N", 0.1667, 0.1667, 0.3549], ["N", 0.3333, 0.5, 0.3549], ["N", 0.5, 0.8333, 0.3549], ["N", 0.5, 0.3333, 0.3549], ["N", 0.6667, 0.6667, 0.3549], ["N", 0.8333, 1.0, 0.3549], ["N", 0.6667, 0.1667, 0.3549], ["N", 0.8333, 0.5, 0.3549], ["N", 0.0, 0.8333, 0.3549], ["N", 1.0, 0.3333, 0.3549], ["H", 0.3333, 1.0, 0.3337], ["H", 0.1667, 0.1667, 0.3337], ["H", 0.3333, 0.5, 0.3337], ["H", 0.5, 0.8333, 0.3337], ["H", 0.6667, 0.6667, 0.3337], ["H", 0.6667, 0.1667, 0.3337], ["H", 0.8333, 0.5, 0.3337], ["H", 0.0, 0.8333, 0.3337], ["H", 1.0, 0.3333, 0.3337], ["Ga", 0.9982, 0.4981, 0.9988], ["Ga", 0.1632, 0.8274, 1.0], ["Ga", 0.9979, 0.9978, 0.0069], ["Ga", 0.1637, 0.3316, 0.9967], ["Ga", 0.3342, 0.6661, 0.9986], ["Ga", 0.3268, 0.1587, 1.0], ["Ga", 0.4937, 0.4929, 0.9948], ["Ga", 0.6616, 0.8264, 0.001], ["Ga", 0.4928, 0.9982, 0.002], ["Ga", 0.6639, 0.3289, 0.9988], ["Ga", 0.828, 0.6642, 0.9991], ["Ga", 0.836, 0.1664, 0.001], ["N", 0.1649, 0.6619, 0.013], ["N", 0.3261, 0.9955, 0.0147], ["N", 0.1641, 0.1669, 0.0134], ["N", 0.3311, 0.496, 0.0115], ["N", 0.4971, 0.8326, 0.014], ["N", 0.4954, 0.3285, 0.0114], ["N", 0.6588, 0.6575, 0.0126], ["N", 0.8299, 0.9953, 0.0144], ["N", 0.666, 0.1646, 0.0133], ["N", 0.8309, 0.4971, 0.0128], ["N", 0.9971, 0.8299, 0.0134], ["N", 0.0013, 0.3342, 0.013], ["Ga", 0.1668, 0.6655, 0.0536], ["Ga", 0.3323, 0.9995, 0.0546], ["Ga", 0.1682, 0.1691, 0.0545], ["Ga", 0.3338, 0.4996, 0.0525], ["Ga", 0.4989, 0.8327, 0.0542], ["Ga", 0.5001, 0.334, 0.0528], ["Ga", 0.6649, 0.6641, 0.0533], ["Ga", 0.8314, 0.9994, 0.0551], ["Ga", 0.6667, 0.1672, 0.054], ["Ga", 0.8333, 0.4993, 0.0534], ["Ga", 0.9997, 0.831, 0.0546], ["Ga", 0.0015, 0.3345, 0.0536], ["N", 0.0, 0.5, 0.0675], ["N", 0.1667, 0.8333, 0.0675], ["N", 0.0, 0.0, 0.0675], ["N", 0.1667, 0.3333, 0.0675], ["N", 0.3333, 0.6667, 0.0675], ["N", 0.3333, 0.1667, 0.0675], ["N", 0.5, 0.5, 0.0675], ["N", 0.6667, 0.8333, 0.0675], ["N", 0.5, 0.0, 0.0675], ["N", 0.6667, 0.3333, 0.0675], ["N", 0.8333, 0.6667, 0.0675], ["N", 0.8333, 0.1667, 0.0675], ["Ga", 0.0, 0.5, 0.1083], ["Ga", 0.1667, 0.8333, 0.1083], ["Ga", 0.0, 0.0, 0.1083], ["Ga", 0.1667, 0.3333, 0.1083], ["Ga", 0.3333, 0.6667, 0.1083], ["Ga", 0.3333, 0.1667, 0.1083], ["Ga", 0.5, 0.5, 0.1083], ["Ga", 0.6667, 0.8333, 0.1083], ["Ga", 0.5, 0.0, 0.1083], ["Ga", 0.6667, 0.3333, 0.1083], ["Ga", 0.8333, 0.6667, 0.1083], ["Ga", 0.8333, 0.1667, 0.1083], ["N", 0.1667, 0.6667, 0.1216], ["N", 0.3333, 1.0, 0.1216], ["N", 0.1667, 0.1667, 0.1216], ["N", 0.3333, 0.5, 0.1216], ["N", 0.5, 0.8333, 0.1216], ["N", 0.5, 0.3333, 0.1216], ["N", 0.6667, 0.6667, 0.1216], ["N", 0.8333, 1.0, 0.1216], ["N", 0.6667, 0.1667, 0.1216], ["N", 0.8333, 0.5, 0.1216], ["N", 0.0, 0.8333, 0.1216], ["N", 1.0, 0.3333, 0.1216], ["Ga", 0.1667, 0.6667, 0.1624], ["Ga", 0.3333, 1.0, 0.1624], ["Ga", 0.1667, 0.1667, 0.1624], ["Ga", 0.3333, 0.5, 0.1624], ["Ga", 0.5, 0.8333, 0.1624], ["Ga", 0.5, 0.3333, 0.1624], ["Ga", 0.6667, 0.6667, 0.1624], ["Ga", 0.8333, 1.0, 0.1624], ["Ga", 0.6667, 0.1667, 0.1624], ["Ga", 0.8333, 0.5, 0.1624], ["Ga", 0.0, 0.8333, 0.1624], ["Ga", 1.0, 0.3333, 0.1624], ["N", 0.0, 0.5, 0.1757], ["N", 0.1667, 0.8333, 0.1757], ["N", 0.0, 0.0, 0.1757], ["N", 0.1667, 0.3333, 0.1757], ["N", 0.3333, 0.6667, 0.1757], ["N", 0.3333, 0.1667, 0.1757], ["N", 0.5, 0.5, 0.1757], ["N", 0.6667, 0.8333, 0.1757], ["N", 0.5, 0.0, 0.1757], ["N", 0.6667, 0.3333, 0.1757], ["N", 0.8333, 0.6667, 0.1757], ["N", 0.8333, 0.1667, 0.1757], ["Ga", 0.0, 0.5, 0.2165], ["Ga", 0.1667, 0.8333, 0.2165], ["Ga", 0.0, 0.0, 0.2165], ["Ga", 0.1667, 0.3333, 0.2165], ["Ga", 0.3333, 0.6667, 0.2165], ["Ga", 0.3333, 0.1667, 0.2165], ["Ga", 0.5, 0.5, 0.2165], ["Ga", 0.6667, 0.8333, 0.2165], ["Ga", 0.5, 0.0, 0.2165], ["Ga", 0.6667, 0.3333, 0.2165], ["Ga", 0.8333, 0.6667, 0.2165], ["Ga", 0.8333, 0.1667, 0.2165], ["N", 0.1667, 0.6667, 0.2299], ["N", 0.3333, 1.0, 0.2299], ["N", 0.1667, 0.1667, 0.2299], ["N", 0.3333, 0.5, 0.2299], ["N", 0.5, 0.8333, 0.2299], ["N", 0.5, 0.3333, 0.2299], ["N", 0.6667, 0.6667, 0.2299], ["N", 0.8333, 1.0, 0.2299], ["N", 0.6667, 0.1667, 0.2299], ["N", 0.8333, 0.5, 0.2299], ["N", 0.0, 0.8333, 0.2299], ["N", 1.0, 0.3333, 0.2299], ["H", 0.3333, 1.0, 0.2511], ["H", 0.1667, 0.1667, 0.2511], ["H", 0.3333, 0.5, 0.2511], ["H", 0.5, 0.8333, 0.2511], ["H", 0.6667, 0.6667, 0.2511], ["H", 0.6667, 0.1667, 0.2511], ["H", 0.8333, 0.5, 0.2511], ["H", 0.0, 0.8333, 0.2511], ["H", 1.0, 0.3333, 0.2511], ["O", 0.1336, 0.0996, 0.7278], ["O", 0.7757, 0.4705, 0.911], ["O", 0.7713, 0.587, 0.6833], ["O", 0.4269, 0.4863, 0.6796], ["Ga", 0.2134, 0.4856, 0.8833], ["O", 0.1373, 0.5032, 0.793], ["Ga", 0.7032, 0.0266, 0.6396], ["Er", 0.166, 0.6844, 0.6491], ["O", 0.7147, 0.261, 0.8576], ["O", 0.4262, 0.2148, 0.8442], ["O", 0.5444, 0.1321, 0.7986], ["O", 0.6699, 0.8506, 0.6266], ["O", 0.3617, 0.8222, 0.7963], ["O", 0.633, 0.2149, 0.7393], ["Er", 0.5184, 0.4726, 0.7718], ["O", 0.4556, 0.2114, 0.9118], ["Er", 0.5127, 0.1563, 0.6554], ["Ga", 0.2054, 0.4118, 0.7722], ["O", 0.4999, 0.5354, 0.6236], ["O", 0.8386, 0.1734, 0.6199], ["O", 0.3407, 0.6253, 0.9044], ["O", 0.6533, 0.7595, 0.6825], ["O", 0.1659, 0.8409, 0.676], ["Er", 0.1502, 0.6854, 0.8255], ["Ga", 0.4208, 0.3727, 0.8349], ["O", 0.9127, 0.6023, 0.8404], ["O", 0.305, 0.8983, 0.9128], ["Ga", 0.6079, 0.2642, 0.8281], ["Er", 0.817, 0.4766, 0.6501], ["Ga", 0.6104, 0.5875, 0.6956], ["O", 0.8623, 0.8324, 0.7923], ["O", 0.1131, 0.2903, 0.6882], ["O", 0.2939, 0.9331, 0.7275], ["Er", 0.4735, 0.6842, 0.6535], ["O", 0.9833, 0.9734, 0.6233], ["O", 0.8369, 0.6687, 0.9615], ["Er", 0.7757, 0.2141, 0.7718], ["O", 0.1811, 0.0818, 0.8972], ["O", 0.3236, 0.6727, 0.6236], ["Er", 0.692, 0.0536, 0.8781], ["Ga", 0.8164, 0.5344, 0.807], ["O", 0.1536, 0.3093, 0.9588], ["O", 0.5044, 0.9689, 0.8505], ["O", 0.3146, 0.4272, 0.8541], ["O", 0.3506, 0.6777, 0.9604], ["O", 0.502, 0.875, 0.7403], ["O", 0.8496, 0.1567, 0.9636], ["O", 0.8041, 0.1013, 0.6729], ["Er", 0.8869, 0.4541, 0.8735], ["O", 0.5139, 0.6708, 0.771], ["O", 0.1704, 0.3193, 0.9017], ["O", 0.1863, 0.0083, 0.7841], ["O", 0.8382, 0.6526, 0.6243], ["Ga", 0.1744, 0.1442, 0.7653], ["O", 0.9936, 0.5008, 0.9591], ["Er", 0.9846, 0.2942, 0.9306], ["O", 0.1763, 0.8768, 0.8438], ["Ga", 0.0739, 0.1429, 0.8817], ["Ga", 0.839, 0.5207, 0.9477], ["O", 0.0706, 0.2225, 0.7792], ["O", 0.1655, 0.3263, 0.6235], ["Ga", 0.3895, 0.8591, 0.7089], ["Ga", 0.6814, 0.1329, 0.7069], ["O", 0.9702, 0.6668, 0.736], ["O", 0.1763, 0.823, 0.9622], ["O", 0.8683, 0.8526, 0.7358], ["Er", 0.081, 0.871, 0.7137], ["O", 0.5697, 0.4692, 0.7253], ["Ga", 0.0499, 0.581, 0.7618], ["O", 0.5355, 0.0115, 0.6261], ["O", 0.9442, 0.41, 0.743], ["O", 0.4716, 0.4765, 0.9558], ["O", 0.5992, 0.438, 0.8169], ["O", 0.2892, 0.123, 0.9622], ["O", 0.5228, 0.0058, 0.6871], ["O", 0.9104, 0.1334, 0.8912], ["O", 0.9956, 0.4897, 0.6235], ["O", 0.7488, 0.5506, 0.7705], ["O", 0.3249, 0.387, 0.8002], ["Er", 0.1541, 0.4953, 0.7092], ["O", 0.6846, 0.348, 0.9603], ["Er", 0.4028, 0.0644, 0.7624], ["Ga", 0.3181, 0.9868, 0.946], ["O", 0.3729, 0.2463, 0.756], ["Er", 0.3285, 0.0328, 0.8763], ["Er", 0.9971, 0.307, 0.6502], ["O", 0.0526, 0.4898, 0.9048], ["Er", 0.308, 0.2787, 0.9316], ["O", 0.6896, 0.0017, 0.794], ["Er", 0.7702, 0.4504, 0.7223], ["Er", 0.7085, 0.8766, 0.761], ["Er", 0.6544, 0.0086, 0.9446], ["Er", 0.1297, 0.3361, 0.8268], ["O", 0.7226, 0.1893, 0.9145], ["O", 0.3426, 0.1855, 0.6747], ["O", 0.0654, 0.1231, 0.8425], ["Er", 0.9431, 0.0736, 0.7059], ["O", 0.1727, 0.8411, 0.6208], ["O", 0.32, 0.6963, 0.6859], ["Ga", 0.6338, 0.2893, 0.9225], ["O", 0.6475, 0.3236, 0.6253], ["O", 0.7851, 0.0841, 0.7327], ["Ga", 0.5261, 0.9639, 0.8135], ["Ga", 0.891, 0.7384, 0.7634], ["Er", 0.2005, 0.6778, 0.9316], ["Er", 0.8227, 0.8022, 0.6509], ["O", 0.0115, 0.6735, 0.7899], ["O", 0.344, 0.162, 0.6221], ["Er", 0.3292, 0.2969, 0.7118], ["O", 0.2774, 0.4309, 0.7382], ["O", 0.0115, 0.4899, 0.6763], ["Er", 0.1621, 0.9935, 0.6474], ["O", 0.7945, 0.3591, 0.8039], ["O", 0.4832, 0.0202, 0.9638], ["O", 0.2239, 0.6489, 0.7449], ["O", 0.1074, 0.4942, 0.852], ["O", 0.6157, 0.8848, 0.9083], ["Er", 0.3485, 0.3441, 0.6429], ["Ga", 0.389, 0.7357, 0.7653], ["Er", 0.5132, 0.676, 0.9332], ["O", 0.703, 0.2936, 0.6844], ["O", 0.6535, 0.8285, 0.9635], ["O", 0.9881, 0.9424, 0.6793], ["Er", 0.0479, 0.9371, 0.8201]]}, "structure_after_r2scan": {"lattice_angstrom": [[9.567, 5.524, 0.0], [-9.567, 5.524, 0.0], [0.0, 0.0, 47.978]], "sites_fractional": [["Ga", 0.0006, 0.5012, 0.5854], ["Ga", 0.1685, 0.8359, 0.5839], ["Ga", 0.9992, 0.9986, 0.5857], ["Ga", 0.1666, 0.3342, 0.5851], ["Ga", 0.3314, 0.6681, 0.5859], ["Ga", 0.3367, 0.1675, 0.5841], ["Ga", 0.5033, 0.5098, 0.5856], ["Ga", 0.6693, 0.8383, 0.5859], ["Ga", 0.5051, 0.0035, 0.5871], ["Ga", 0.6648, 0.3348, 0.5869], ["Ga", 0.8382, 0.6681, 0.5865], ["Ga", 0.8362, 0.172, 0.5825], ["N", 0.1664, 0.6673, 0.5714], ["N", 0.34, 0.0023, 0.5717], ["N", 0.1671, 0.1666, 0.5721], ["N", 0.3332, 0.5026, 0.5719], ["N", 0.5017, 0.8357, 0.5729], ["N", 0.5018, 0.3402, 0.5724], ["N", 0.6722, 0.6733, 0.5728], ["N", 0.8342, 0.0018, 0.5716], ["N", 0.6664, 0.1703, 0.5718], ["N", 0.8323, 0.4994, 0.5724], ["N", 0.0003, 0.8336, 0.5712], ["N", 0.0039, 0.3376, 0.571], ["Ga", 0.1666, 0.6664, 0.5309], ["Ga", 0.3348, 0.0002, 0.5309], ["Ga", 0.1664, 0.1665, 0.5311], ["Ga", 0.3332, 0.5004, 0.5312], ["Ga", 0.5002, 0.834, 0.5315], ["Ga", 0.5009, 0.3348, 0.5313], ["Ga", 0.6679, 0.6678, 0.5314], ["Ga", 0.8335, 0.9996, 0.5308], ["Ga", 0.6657, 0.1672, 0.531], ["Ga", 0.833, 0.4998, 0.5314], ["Ga", 0.9996, 0.833, 0.5309], ["Ga", 0.0012, 0.3347, 0.5305], ["N", 0.0, 0.5, 0.5173], ["N", 0.1667, 0.8333, 0.5173], ["N", 0.0, 0.0, 0.5173], ["N", 0.1667, 0.3333, 0.5173], ["N", 0.3333, 0.6667, 0.5173], ["N", 0.3333, 0.1667, 0.5173], ["N", 0.5, 0.5, 0.5173], ["N", 0.6667, 0.8333, 0.5173], ["N", 0.5, 0.0, 0.5173], ["N", 0.6667, 0.3333, 0.5173], ["N", 0.8333, 0.6667, 0.5173], ["N", 0.8333, 0.1667, 0.5173], ["Ga", 0.0, 0.5, 0.4765], ["Ga", 0.1667, 0.8333, 0.4765], ["Ga", 0.0, 0.0, 0.4765], ["Ga", 0.1667, 0.3333, 0.4765], ["Ga", 0.3333, 0.6667, 0.4765], ["Ga", 0.3333, 0.1667, 0.4765], ["Ga", 0.5, 0.5, 0.4765], ["Ga", 0.6667, 0.8333, 0.4765], ["Ga", 0.5, 0.0, 0.4765], ["Ga", 0.6667, 0.3333, 0.4765], ["Ga", 0.8333, 0.6667, 0.4765], ["Ga", 0.8333, 0.1667, 0.4765], ["N", 0.1667, 0.6667, 0.4632], ["N", 0.3333, 1.0, 0.4632], ["N", 0.1667, 0.1667, 0.4632], ["N", 0.3333, 0.5, 0.4632], ["N", 0.5, 0.8333, 0.4632], ["N", 0.5, 0.3333, 0.4632], ["N", 0.6667, 0.6667, 0.4632], ["N", 0.8333, 1.0, 0.4632], ["N", 0.6667, 0.1667, 0.4632], ["N", 0.8333, 0.5, 0.4632], ["N", 0.0, 0.8333, 0.4632], ["N", 1.0, 0.3333, 0.4632], ["Ga", 0.1667, 0.6667, 0.4224], ["Ga", 0.3333, 1.0, 0.4224], ["Ga", 0.1667, 0.1667, 0.4224], ["Ga", 0.3333, 0.5, 0.4224], ["Ga", 0.5, 0.8333, 0.4224], ["Ga", 0.5, 0.3333, 0.4224], ["Ga", 0.6667, 0.6667, 0.4224], ["Ga", 0.8333, 1.0, 0.4224], ["Ga", 0.6667, 0.1667, 0.4224], ["Ga", 0.8333, 0.5, 0.4224], ["Ga", 0.0, 0.8333, 0.4224], ["Ga", 1.0, 0.3333, 0.4224], ["N", 0.0, 0.5, 0.4091], ["N", 0.1667, 0.8333, 0.4091], ["N", 0.0, 0.0, 0.4091], ["N", 0.1667, 0.3333, 0.4091], ["N", 0.3333, 0.6667, 0.4091], ["N", 0.3333, 0.1667, 0.4091], ["N", 0.5, 0.5, 0.4091], ["N", 0.6667, 0.8333, 0.4091], ["N", 0.5, 0.0, 0.4091], ["N", 0.6667, 0.3333, 0.4091], ["N", 0.8333, 0.6667, 0.4091], ["N", 0.8333, 0.1667, 0.4091], ["Ga", 0.0, 0.5, 0.3683], ["Ga", 0.1667, 0.8333, 0.3683], ["Ga", 0.0, 0.0, 0.3683], ["Ga", 0.1667, 0.3333, 0.3683], ["Ga", 0.3333, 0.6667, 0.3683], ["Ga", 0.3333, 0.1667, 0.3683], ["Ga", 0.5, 0.5, 0.3683], ["Ga", 0.6667, 0.8333, 0.3683], ["Ga", 0.5, 0.0, 0.3683], ["Ga", 0.6667, 0.3333, 0.3683], ["Ga", 0.8333, 0.6667, 0.3683], ["Ga", 0.8333, 0.1667, 0.3683], ["N", 0.1667, 0.6667, 0.3549], ["N", 0.3333, 1.0, 0.3549], ["N", 0.1667, 0.1667, 0.3549], ["N", 0.3333, 0.5, 0.3549], ["N", 0.5, 0.8333, 0.3549], ["N", 0.5, 0.3333, 0.3549], ["N", 0.6667, 0.6667, 0.3549], ["N", 0.8333, 1.0, 0.3549], ["N", 0.6667, 0.1667, 0.3549], ["N", 0.8333, 0.5, 0.3549], ["N", 0.0, 0.8333, 0.3549], ["N", 1.0, 0.3333, 0.3549], ["H", 0.3333, 1.0, 0.3337], ["H", 0.1667, 0.1667, 0.3337], ["H", 0.3333, 0.5, 0.3337], ["H", 0.5, 0.8333, 0.3337], ["H", 0.6667, 0.6667, 0.3337], ["H", 0.6667, 0.1667, 0.3337], ["H", 0.8333, 0.5, 0.3337], ["H", 0.0, 0.8333, 0.3337], ["H", 1.0, 0.3333, 0.3337], ["Ga", 0.0005, 0.4996, 0.9986], ["Ga", 0.1653, 0.8288, 0.9994], ["Ga", 0.9992, 0.9989, 0.0064], ["Ga", 0.1652, 0.3322, 0.9964], ["Ga", 0.335, 0.6674, 0.9984], ["Ga", 0.3282, 0.1599, 0.9995], ["Ga", 0.4951, 0.4949, 0.9944], ["Ga", 0.6627, 0.8286, 0.0006], ["Ga", 0.4946, 0.9995, 0.0014], ["Ga", 0.6659, 0.3308, 0.9984], ["Ga", 0.83, 0.6651, 0.9988], ["Ga", 0.8382, 0.1684, 0.0003], ["N", 0.1664, 0.6635, 0.0129], ["N", 0.3282, 0.9971, 0.0142], ["N", 0.1658, 0.1678, 0.0131], ["N", 0.3327, 0.4975, 0.0112], ["N", 0.4978, 0.8337, 0.0138], ["N", 0.497, 0.3303, 0.0109], ["N", 0.6607, 0.6594, 0.0122], ["N", 0.8314, 0.9972, 0.014], ["N", 0.6677, 0.166, 0.0128], ["N", 0.8328, 0.4981, 0.0126], ["N", 0.999, 0.8311, 0.0131], ["N", 0.0032, 0.3354, 0.0127], ["Ga", 0.167, 0.6657, 0.0535], ["Ga", 0.3326, 0.9997, 0.0543], ["Ga", 0.1684, 0.1692, 0.0543], ["Ga", 0.3339, 0.4998, 0.0524], ["Ga", 0.4988, 0.8329, 0.054], ["Ga", 0.5002, 0.3343, 0.0527], ["Ga", 0.6649, 0.6643, 0.0531], ["Ga", 0.8315, 0.9996, 0.0549], ["Ga", 0.6669, 0.1672, 0.0537], ["Ga", 0.8336, 0.4994, 0.0533], ["Ga", 0.9999, 0.8312, 0.0544], ["Ga", 0.0016, 0.3347, 0.0534], ["N", 0.0, 0.5, 0.0675], ["N", 0.1667, 0.8333, 0.0675], ["N", 0.0, 0.0, 0.0675], ["N", 0.1667, 0.3333, 0.0675], ["N", 0.3333, 0.6667, 0.0675], ["N", 0.3333, 0.1667, 0.0675], ["N", 0.5, 0.5, 0.0675], ["N", 0.6667, 0.8333, 0.0675], ["N", 0.5, 0.0, 0.0675], ["N", 0.6667, 0.3333, 0.0675], ["N", 0.8333, 0.6667, 0.0675], ["N", 0.8333, 0.1667, 0.0675], ["Ga", 0.0, 0.5, 0.1083], ["Ga", 0.1667, 0.8333, 0.1083], ["Ga", 0.0, 0.0, 0.1083], ["Ga", 0.1667, 0.3333, 0.1083], ["Ga", 0.3333, 0.6667, 0.1083], ["Ga", 0.3333, 0.1667, 0.1083], ["Ga", 0.5, 0.5, 0.1083], ["Ga", 0.6667, 0.8333, 0.1083], ["Ga", 0.5, 0.0, 0.1083], ["Ga", 0.6667, 0.3333, 0.1083], ["Ga", 0.8333, 0.6667, 0.1083], ["Ga", 0.8333, 0.1667, 0.1083], ["N", 0.1667, 0.6667, 0.1216], ["N", 0.3333, 1.0, 0.1216], ["N", 0.1667, 0.1667, 0.1216], ["N", 0.3333, 0.5, 0.1216], ["N", 0.5, 0.8333, 0.1216], ["N", 0.5, 0.3333, 0.1216], ["N", 0.6667, 0.6667, 0.1216], ["N", 0.8333, 1.0, 0.1216], ["N", 0.6667, 0.1667, 0.1216], ["N", 0.8333, 0.5, 0.1216], ["N", 0.0, 0.8333, 0.1216], ["N", 1.0, 0.3333, 0.1216], ["Ga", 0.1667, 0.6667, 0.1624], ["Ga", 0.3333, 1.0, 0.1624], ["Ga", 0.1667, 0.1667, 0.1624], ["Ga", 0.3333, 0.5, 0.1624], ["Ga", 0.5, 0.8333, 0.1624], ["Ga", 0.5, 0.3333, 0.1624], ["Ga", 0.6667, 0.6667, 0.1624], ["Ga", 0.8333, 1.0, 0.1624], ["Ga", 0.6667, 0.1667, 0.1624], ["Ga", 0.8333, 0.5, 0.1624], ["Ga", 0.0, 0.8333, 0.1624], ["Ga", 1.0, 0.3333, 0.1624], ["N", 0.0, 0.5, 0.1757], ["N", 0.1667, 0.8333, 0.1757], ["N", 0.0, 0.0, 0.1757], ["N", 0.1667, 0.3333, 0.1757], ["N", 0.3333, 0.6667, 0.1757], ["N", 0.3333, 0.1667, 0.1757], ["N", 0.5, 0.5, 0.1757], ["N", 0.6667, 0.8333, 0.1757], ["N", 0.5, 0.0, 0.1757], ["N", 0.6667, 0.3333, 0.1757], ["N", 0.8333, 0.6667, 0.1757], ["N", 0.8333, 0.1667, 0.1757], ["Ga", 0.0, 0.5, 0.2165], ["Ga", 0.1667, 0.8333, 0.2165], ["Ga", 0.0, 0.0, 0.2165], ["Ga", 0.1667, 0.3333, 0.2165], ["Ga", 0.3333, 0.6667, 0.2165], ["Ga", 0.3333, 0.1667, 0.2165], ["Ga", 0.5, 0.5, 0.2165], ["Ga", 0.6667, 0.8333, 0.2165], ["Ga", 0.5, 0.0, 0.2165], ["Ga", 0.6667, 0.3333, 0.2165], ["Ga", 0.8333, 0.6667, 0.2165], ["Ga", 0.8333, 0.1667, 0.2165], ["N", 0.1667, 0.6667, 0.2299], ["N", 0.3333, 1.0, 0.2299], ["N", 0.1667, 0.1667, 0.2299], ["N", 0.3333, 0.5, 0.2299], ["N", 0.5, 0.8333, 0.2299], ["N", 0.5, 0.3333, 0.2299], ["N", 0.6667, 0.6667, 0.2299], ["N", 0.8333, 1.0, 0.2299], ["N", 0.6667, 0.1667, 0.2299], ["N", 0.8333, 0.5, 0.2299], ["N", 0.0, 0.8333, 0.2299], ["N", 1.0, 0.3333, 0.2299], ["H", 0.3333, 1.0, 0.2511], ["H", 0.1667, 0.1667, 0.2511], ["H", 0.3333, 0.5, 0.2511], ["H", 0.5, 0.8333, 0.2511], ["H", 0.6667, 0.6667, 0.2511], ["H", 0.6667, 0.1667, 0.2511], ["H", 0.8333, 0.5, 0.2511], ["H", 0.0, 0.8333, 0.2511], ["H", 1.0, 0.3333, 0.2511], ["O", 0.1424, 0.1103, 0.7269], ["O", 0.7847, 0.4723, 0.9103], ["O", 0.7774, 0.5928, 0.6838], ["O", 0.4285, 0.492, 0.6794], ["Ga", 0.2206, 0.4923, 0.8832], ["O", 0.139, 0.5087, 0.7929], ["Ga", 0.7061, 0.0325, 0.6402], ["Er", 0.1715, 0.6909, 0.6497], ["O", 0.728, 0.2679, 0.8567], ["O", 0.4409, 0.2267, 0.8446], ["O", 0.5449, 0.1359, 0.7977], ["O", 0.673, 0.8551, 0.6272], ["O", 0.367, 0.8201, 0.7971], ["O", 0.6384, 0.2272, 0.7392], ["Er", 0.5265, 0.4869, 0.7714], ["O", 0.4596, 0.2173, 0.9118], ["Er", 0.5185, 0.1677, 0.6558], ["Ga", 0.211, 0.4226, 0.7717], ["O", 0.4963, 0.5346, 0.624], ["O", 0.8436, 0.1787, 0.6206], ["O", 0.3443, 0.6337, 0.9045], ["O", 0.6576, 0.7637, 0.6813], ["O", 0.1728, 0.8489, 0.6764], ["Er", 0.1516, 0.6898, 0.8251], ["Ga", 0.4328, 0.3835, 0.8344], ["O", 0.9205, 0.6004, 0.8402], ["O", 0.3052, 0.9016, 0.9116], ["Ga", 0.6181, 0.2705, 0.8273], ["Er", 0.8232, 0.4846, 0.6507], ["Ga", 0.6151, 0.5936, 0.6951], ["O", 0.8822, 0.8523, 0.7922], ["O", 0.1148, 0.2997, 0.6884], ["O", 0.3014, 0.9448, 0.7278], ["Er", 0.4769, 0.6853, 0.6532], ["O", 0.989, 0.9758, 0.6237], ["O", 0.8414, 0.6693, 0.9612], ["Er", 0.7784, 0.2234, 0.7708], ["O", 0.1898, 0.0892, 0.8957], ["O", 0.3262, 0.6777, 0.6243], ["Er", 0.6989, 0.0605, 0.8784], ["Ga", 0.8214, 0.5441, 0.8066], ["O", 0.1568, 0.3095, 0.9583], ["O", 0.5189, 0.9796, 0.8499], ["O", 0.3239, 0.4346, 0.8539], ["O", 0.349, 0.6784, 0.9601], ["O", 0.5085, 0.8822, 0.7393], ["O", 0.8549, 0.1618, 0.9627], ["O", 0.8107, 0.1089, 0.6732], ["Er", 0.896, 0.4575, 0.873], ["O", 0.5251, 0.6832, 0.7691], ["O", 0.1789, 0.3262, 0.9018], ["O", 0.2035, 0.0261, 0.7835], ["O", 0.8384, 0.6577, 0.6253], ["Ga", 0.182, 0.1561, 0.7644], ["O", 0.0004, 0.5039, 0.9588], ["Er", 0.9925, 0.2981, 0.93], ["O", 0.1849, 0.8863, 0.8427], ["Ga", 0.0821, 0.1519, 0.881], ["Ga", 0.8457, 0.5228, 0.9471], ["O", 0.0811, 0.2332, 0.7795], ["O", 0.1654, 0.3297, 0.6244], ["Ga", 0.3945, 0.8697, 0.7084], ["Ga", 0.6898, 0.1451, 0.7062], ["O", 0.9775, 0.6843, 0.7357], ["O", 0.182, 0.8258, 0.9617], ["O", 0.8749, 0.8713, 0.7354], ["Er", 0.0912, 0.8851, 0.7136], ["O", 0.5731, 0.4763, 0.725], ["Ga", 0.0545, 0.5928, 0.7613], ["O", 0.5401, 0.0215, 0.6268], ["O", 0.9443, 0.4223, 0.7427], ["O", 0.472, 0.4816, 0.955], ["O", 0.6059, 0.4525, 0.8158], ["O", 0.294, 0.1277, 0.9614], ["O", 0.5286, 0.0185, 0.6869], ["O", 0.9175, 0.1405, 0.8913], ["O", 0.999, 0.4967, 0.6242], ["O", 0.7547, 0.5663, 0.7698], ["O", 0.3365, 0.4059, 0.7995], ["Er", 0.16, 0.5058, 0.7089], ["O", 0.6899, 0.3513, 0.9599], ["Er", 0.4136, 0.0863, 0.7611], ["Ga", 0.3222, 0.9902, 0.9451], ["O", 0.3808, 0.2627, 0.7552], ["Er", 0.3321, 0.0382, 0.8756], ["Er", 0.9999, 0.3145, 0.6508], ["O", 0.0577, 0.4922, 0.9049], ["Er", 0.3135, 0.2838, 0.9315], ["O", 0.6945, 0.0129, 0.7918], ["Er", 0.7744, 0.462, 0.7226], ["Er", 0.7108, 0.8905, 0.759], ["Er", 0.6606, 0.0151, 0.9441], ["Er", 0.1445, 0.3493, 0.8261], ["O", 0.7241, 0.1908, 0.9141], ["O", 0.3492, 0.1953, 0.6751], ["O", 0.0791, 0.1378, 0.8415], ["Er", 0.9516, 0.0833, 0.7057], ["O", 0.1741, 0.8446, 0.6216], ["O", 0.3252, 0.704, 0.6855], ["Ga", 0.6384, 0.2936, 0.922], ["O", 0.6542, 0.3319, 0.6261], ["O", 0.7926, 0.0963, 0.732], ["Ga", 0.531, 0.9699, 0.8127], ["Ga", 0.8958, 0.7537, 0.7628], ["Er", 0.2035, 0.6819, 0.931], ["Er", 0.8291, 0.8112, 0.6512], ["O", 0.0173, 0.6804, 0.7902], ["O", 0.3457, 0.1675, 0.6228], ["Er", 0.3353, 0.3097, 0.7117], ["O", 0.2775, 0.4385, 0.7373], ["O", 0.0192, 0.4993, 0.6762], ["Er", 0.1669, 0.998, 0.6479], ["O", 0.7889, 0.3647, 0.8022], ["O", 0.4872, 0.0205, 0.9629], ["O", 0.2285, 0.6567, 0.7446], ["O", 0.1163, 0.5005, 0.8517], ["O", 0.6188, 0.8922, 0.9083], ["Er", 0.3464, 0.3464, 0.6436], ["Ga", 0.3952, 0.7447, 0.7648], ["Er", 0.5119, 0.6829, 0.9335], ["O", 0.7109, 0.3052, 0.6844], ["O", 0.6526, 0.8338, 0.9632], ["O", 0.9951, 0.9509, 0.6793], ["Er", 0.0666, 0.9567, 0.8187]]}, "definitions": "The barrier for holes is the channel's valence edge less the insulator's, and that for electrons is the insulator's conduction edge less the channel's. By our own rule, the glass's valence edge passes over one filled level for every 20 anions, which in oxides usually puts it 0.2 to 0.7 eV under the highest, and with nitrogen can put it further. Its conduction edge passes over up to as many empty levels that are spread over fewer than ten atoms.", "run_times": ["r²SCAN and HSE06 on the channel's crystal in our DFT code (4 atoms): 11 s on 16 vCPUs (Intel Xeon).", "melt, quench and vibrations of the glass with PET-MAD, 6 runs (105 atoms): 1,356 to 2,950 s each on 4 vCPUs (AMD EPYC, Intel Xeon).", "r²SCAN relaxation of the glass in our DFT code, 6 runs (105 atoms): 217 to 968 s each on 16 vCPUs (AMD EPYC).", "levels of the glass in our DFT code, once with HSE06 and twice with dielectric-dependent PBE0, 6 runs (105 atoms): 283 to 918 s each on 16 vCPUs (AMD EPYC, Intel Xeon).", "melt and quench of the insulator on the channel with PET-MAD, 10 runs (292 atoms): 757 to 2,540 s each on 16 vCPUs (AMD EPYC, Intel Xeon).", "r²SCAN relaxation of the stack in our DFT code, 10 runs (382 atoms): 482 to 837 s each on 16 vCPUs (AMD EPYC, Intel Xeon)."]}